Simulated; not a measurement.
{"formula": "Na2Ta4O11", "space_group": "R-3c", "property": "the band gap in LAK, TASK, mTASK or HLE17, semilocal stand-ins for a hybrid", "method": {"name": "a meta-GGA made for gaps, starting from the crystal as relaxed in r²SCAN", "program": "VASP 6.6.1", "settings": {"functional": "HLE17"}, "run_in": "HLE17", "in_general": "Each meta-GGA is self-consistent on the ground state's structure and magnetic order, without spin–orbit coupling. Against measured gaps, our mean signed errors for s–p semiconductors and for insulators over 4.5 eV were: TASK +0.1 and −0.5 eV, mTASK +0.4 and +0.5, LAK −0.2 and −2.4, HLE17 −0.3 and −1.7, and r²SCAN −0.6 and −2.5. All were low for oxides with empty d shells, and TASK averaged −0.7 in oxides and fluorides. VASP gives the levels, and our own scripts find the band edges. Any check in GPAW calls Libxc through a wrapper of our own for LAK and HLE17, and makes some of its PAW files afresh.", "caveats": ["HLE17's authors scaled its exchange and correlation empirically, partly to match semiconductors' measured band gaps, and this crystal may have been among those used."]}, "structure": {"cell": {"a": 6.212, "c": 36.685}, "sites": [["Na", "12c", 0, 0, 0.1655], ["Ta", "6b", 0, 0, 0], ["Ta", "18e", 0.3633, 0, 0.25], ["O", "12c", 0, 0, 0.0939], ["O", "18e", 0.752, 0, 0.25], ["O", "36f", 0.0319, 0.2775, 0.5307]], "relaxed_in": "r²SCAN", "starting_structure": "a measured one from the Crystallography Open Database"}, "values": {"band_gap_in_HLE17_in_eV": 3.57, "excess_of_the_least_direct_gap_over_the_band_gap_in_HLE17_in_eV": 0.08}, "notes_on_the_results": {"notes": ["Band gap in HLE17, by VASP, on the structure that r²SCAN gave: 3.57 eV, indirect, from Γ to the zone-boundary point k = (0, 0.5, 1). The least direct gap is 3.65 eV, at the zone-boundary point k = (0, 0.5, 1). Here k is in the reciprocal axes of the conventional cell.", "Band gap in r²SCAN itself, by our DFT code in the ground state: 4.01 eV, indirect, from Γ to the zone-boundary point k = (0, 0.5, 1)."]}, "run_times": {"this_calculation": ["VASP, HLE17 ground state and band-edge search (34 atoms, 32 k-points): 18 min on 16 vCPUs (AMD EPYC)."]}}